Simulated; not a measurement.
{"formula": "C22H12N4", "space_group": "P-1", "property": "refractive index and optical absorption", "method": {"name": "r²SCAN+rVV10 by independent particles, moved to HSE06's gap, without excitons, local fields, phonons or spin–orbit coupling", "program": "dft", "known_error": "In our tests on three crystals of molecules or rare-gas atoms the refractive index was 6 to 9% too high, partly because their relaxed cells are denser than the measured ones."}, "notes": ["Local fields, which are strong in a molecule or a molecular ion, would lower the index most along its bonds, and can halve the birefringence.", "The onsets rest on HSE06's gap, which is too narrow in such crystals, and leave out excitons, which lower a real edge and so take back much of that error, or reverse it. In our two tests, that gap lay 0.3 and 0.4 eV above the measured edge of absorption.", "Coordinates of k are in the reciprocal axes of the conventional cell."], "caution": "The crystal's structure or ground state is in some doubt; see the notes after the results.", "structure": {"cell": {"a": 7.247, "b": 7.76, "c": 8.064, "alpha": 84.72, "beta": 79.99, "gamma": 61.5}, "sites": [["C", "2i", 0.0041, 0.446, 0.4311], ["C", "2i", 0.0379, 0.715, 0.5348], ["C", "2i", 0.0518, 0.5041, 0.2647], ["C", "2i", 0.085, 0.7674, 0.372], ["C", "2i", 0.0907, 0.6618, 0.2362], ["C", "2i", 0.3049, 0.9452, 0.9512], ["C", "2i", 0.386, 0.8386, 0.7994], ["C", "2i", 0.3908, 0.6535, 0.8077], ["C", "2i", 0.4392, 0.1051, 0.6504], ["C", "2i", 0.4461, 0.9171, 0.6507], ["C", "2i", 0.4893, 0.1855, 0.505], ["H", "2i", 0.0312, 0.7954, 0.6406], ["H", "2i", 0.0577, 0.4215, 0.1607], ["H", "2i", 0.1208, 0.8886, 0.3461], ["H", "2i", 0.1281, 0.7045, 0.1084], ["H", "2i", 0.3935, 0.1835, 0.7671], ["H", "2i", 0.4832, 0.3277, 0.5062], ["N", "2i", 0.2327, 0.0353, 0.0741], ["N", "2i", 0.3911, 0.5035, 0.8181]], "relaxed_in": "r²SCAN+rVV10", "starting_structure": "a measured one from the Crystallography Open Database"}, "values": {"refractive_index_at_long_wavelengths": 2.17, "electronic_permittivity": 5.0, "refractive_index_at_589_nm": 3.58, "refractive_index_at_589_nm_by_polarisation": {"at 40° from a": 1.31, "at 34° from b": 2.03, "at 43° from c": 7.36}, "birefringence_at_long_wavelengths": 1.339, "birefringence_at_589_nm": 6.047, "abbe_number": null, "onset_of_direct_absorption_at_1_per_μm_eV": 1.16, "onset_above_band_gap_eV": 0.07, "onset_of_direct_absorption_at_10_per_μm_eV": 1.99, "direct_absorption_at_589_nm_per_μm": 40, "efficiency_of_an_ideal_solar_cell_0.5_μm_thick_by_direct_absorption_percent": 14.1}, "ground_state": {"method": "r²SCAN+rVV10", "program": "dft", "energy_above_hull_meV_per_atom": 319, "magnetic_order": "none"}, "notes_on_the_results": {"notes": ["Every transition is moved up by 0.52 eV, which makes the least direct gap 1.11 eV, as in HSE06. The band gap in HSE06 is 1.09 eV, and without phonons nothing is absorbed between the two.", "The transition across r²SCAN+rVV10's least direct gap, at the zone-boundary point k = (0.5, 0, 0), is forbidden or nearly so: its Kane energy 2|p|²/m is under 0.01 eV. The first transition at that point whose mean Kane energy is 1 eV or more lies 0.90 eV higher.", "Some polarisation reaches 1 per μm at 1.13 eV, and each has done so by 3.00 eV. But they don't all reach it at once until 4.04 eV.", "Up to 8 eV, the mean ε₂, smoothed by 0.1 eV, has 8 peaks, of which the lowest in energy and the most prominent are 0.43 at 1.3 eV, 18 at 2.1 eV, 7.5 at 4.9 eV and 2.8 at 6.5 eV.", "Light of 589 nm lies above the direct gap, so the index there is the real part of a complex one, which we haven't tested and which can change fast with the wavelength. The mean index doesn't rise from 656 nm to 486, where it is 3.12 and 1.21, so it has no Abbe number.", "The mean indices, the absorption, its onsets and the efficiency are from n and k averaged over the three principal polarisations, whose permittivities are the eigenvalues of the complex tensor. The electronic permittivity is the mean of those eigenvalues in the static limit, and so needn't be the mean index squared. At 589 nm the three polarisations have indices of 1.32, 2.05 and 7.37, and coefficients 4πk/λ of 2.2, 0.43 and 117 per μm. The onsets that are given for single polarisations are for linear ones, which needn't be these. Where the polarisations differ much, a real film or powder can be far from their mean, depending on its grains' size and orientation.", "Sunlight (AM1.5G) offers 44.4 mA/cm² above the band gap of 1.09 eV, of which a film 500 nm thick on a mirror, with no reflection at its front, absorbs 19.7. With only the radiative loss of a perfect absorber with that gap, a film's efficiency would be 14.1%.", "At photon energies where a polarisation has a negative ε₁ and an ε₂ under 0.05, it reflects light and hardly absorbs it, so its k counts as zero in the absorption, the onsets and the efficiency. That holds for a uniform film, and for these smeared lines, which have no far tails. Lines with tails could absorb much of that light, and so could a film of very fine grains, unless all three ε₁ are negative. Counting that k would raise the efficiency from 14.1 to 18.1%.", "The remaining notes are on the crystal's structure and ground state.", "In our tests on crystals of molecules, so narrow a gap in r²SCAN+rVV10 was typically 25 to 40% narrower than HSE06's, which may itself be too narrow."]}, "run_times": {"this_property": ["HSE06 single point with band energies (38 atoms, 48 k-points, bands at 4 k-points): 33 s on 32 vCPUs (Intel Xeon).", "r²SCAN+rVV10 single point with independent-particle optics (38 atoms, 100 k-points, 154 bands, k·p interpolation between the k-points): 40 s on 16 vCPUs (AMD EPYC).", "r²SCAN+rVV10 single point with independent-particle optics (38 atoms, 100 k-points, 1 k-point for the optics, 46 empty bands): 29 s on 16 vCPUs (AMD EPYC).", "Together these used 36 vCPU-minutes."]}}